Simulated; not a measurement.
{"formula": "K4BaU3O12", "space_group": "Im-3m", "property": "relaxed structure and formation energy", "method": {"name": "r²SCAN", "program": "dft", "known_error": "On compounds of Pa to Cm in our tests, with or without rVV10, it missed over 50 measured formation enthalpies by 0.07 to 0.08 eV per atom and 147 volumes by 2.2% on average."}, "notes": ["A learned potential took the relaxation's first steps, and DFT finished it. No distortion of lower symmetry was looked for, except any that an order of spins or orbitals brings, so the crystal may be unstable against one.", "The values with spin–orbit coupling rest on a further run, with no atom moved. All the others leave it out. With Pa to Cm we haven't tested the coupling's effect on the formation energy against measurement, and it can differ much between functionals and between programs.", "The hull is built from a list of measured and predicted phases of these elements, in the same method. Most of those were relaxed by a learned potential and then loosely by DFT, which in a few left the potential's cell as it was.", "In our tests the cohesive energies of Th to Cm missed by up to 1 eV per atom.", "A label such as O1 counts that element's sites, in the structure's order.", "The formation energy is relative to bcc K, bcc Ba, α-U and O₂ molecules.", "A real form can lie above another if it is made at high pressure or temperature. DFT can also misrank two forms, as r²SCAN puts rutile above anatase, and hcp Co above bcc.", "Uranium has no stable isotope, so this crystal is radioactive.", "Where empty 5f levels set the gap, that in r²SCAN can be far narrower than a hybrid functional's, and we haven't tested it against measurement.", "With spin–orbit coupling a gap in r²SCAN is usually too narrow, so it needn't be nearer the real one than the gap without."], "structure": {"cell": {"a": 8.825}, "sites": [["K", "8c", 0.25, 0.25, 0.25], ["Ba", "2a", 0, 0, 0], ["U", "6b", 0, 0.5, 0.5], ["O", "12d", 0.25, 0, 0.5], ["O", "12e", 0.2841, 0, 0]], "relaxed_in": "r²SCAN", "before_relaxation": {"source": "a calculated one from the Materials Project", "space_group": "Im-3m", "cell": {"a": 8.912}, "sites": [["K", "8c", 0.25, 0.25, 0.25], ["Ba", "2a", 0, 0, 0], ["U", "6b", 0, 0.5, 0.5], ["O", "12d", 0.25, 0, 0.5], ["O", "12e", 0.284, 0, 0]]}}, "values": {"formation_energy_eV_per_atom": -2.995, "energy_above_hull_meV_per_atom": 35, "cohesive_energy_eV_per_atom": 5.79, "band_gap_eV": 2.24, "gap_is_direct": false, "least_direct_gap_eV": 2.3, "density_g_per_cm3": 5.8, "volume_Å3_per_atom": 17.18, "magnetic_order": "none", "formation_energy_with_spin_orbit_eV_per_atom": -3.028, "band_gap_with_spin_orbit_eV": 1.68, "least_direct_gap_with_spin_orbit_eV": 1.74, "dimensions_of_bonding": 3, "is_polar": false, "nearest_neighbours_Å": {"U–O": 1.91, "Ba–O": 2.51, "K–O": 3.12}, "neighbours": {"K": "12 O (6 at 3.12 and 6 at 3.13 Å) [KO₁₂ cuboctahedron]", "Ba": "6 O at 2.51 Å [BaO₆ octahedron]", "U": "6 O (2 at 1.91 and 4 at 2.21 Å, the nearest two 180° apart) [UO₆ octahedron, uneven bonds]", "O1": "2 U at 2.21 Å (180° apart) and 4 K at 3.12 Å", "O2": "1 U at 1.91 Å, 1 Ba at 2.51 Å and 4 K at 3.13 Å"}, "shortest_distances_of_other_pairs_Å": {"K–Ba": 3.82, "K–U": 3.82}, "lowest_mixture_of_other_formulas": [{"formula": "K2UO4", "space_group": "I4/mmm", "share_of_atoms": 0.7, "formation_energy_eV_per_atom": -2.853, "structure_is_from": "the Materials Project"}, {"formula": "BaUO4", "space_group": "Pbcm", "share_of_atoms": 0.3, "formation_energy_eV_per_atom": -3.444, "structure_is_from": "the Materials Project"}], "energy_above_that_mixture_meV_per_atom": 35}, "measured": ["Measured: volume 16.59 Å³/atom (diffraction)."], "notes_on_the_results": {"notes": ["Through its 6 O, Ba shares corners with 6 U. Through its 6 O, U shares corners with 2 Ba and 4 U (U–O–U 180°). That count leaves out K.", "Another structure of this formula, one from the Materials Project in space group R-3m, lies 27 meV per atom below the crystal. That structure has a formation energy of −3.022 eV per atom and 17.0 Å³ per atom, and is listed with 20 atoms in its primitive cell. On its own mesh of k-points, that structure's gap is 2.3 eV in r²SCAN.", "The relaxed crystal is itself among the listed phases, one from the Materials Project, and the Materials Project or the COD lists a sample in its space group.", "No moments survive from a start with parallel spins.", "The band gap is indirect, from Γ to H. The least direct gap lies at Γ."]}, "run_times": {"relaxation_and_ground_state": ["r²SCAN single point, 3 runs (20 atoms): from 10 s (3×3×3 k-mesh) to 20 s (3×3×3 k-mesh, spin-polarised) on 4 vCPUs (AMD EPYC), summing to 45 s.", "r²SCAN relaxation (20 atoms, 3×3×3 k-mesh, 4 steps): 21 s on 4 vCPUs (AMD EPYC).", "r²SCAN single point with band energies, 2 runs (20 atoms, 3×3×3 k-mesh): 11 s (bands at 4 k-points) and 17 s (bands at 20 k-points) on 4 vCPUs (AMD EPYC).", "r²SCAN+SOC single point with band energies, 2 runs (20 atoms, 3×3×3 k-mesh): 33 s (bands at 8 k-points) and 2.2 min (with a search for the band edges over many further k-points) on 16 vCPUs (AMD EPYC).", "Together these used 51 vCPU-minutes."]}}